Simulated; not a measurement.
{"formula": "CrSeS", "space_group": "P6_3mc", "property": "lattice thermal conductivity", "of": {"temperature_K": 600}, "method": {"name": "the phonons' Boltzmann equation with three-phonon, four-phonon and isotope scattering but none by spins, and wave-like tunnelling between branches, on forces from r²SCAN+rVV10", "program": "The DFT code, phono3py 4.13 and FourPhonon 1.3, with our own scripts for the force constants", "known_error": "In our test of r²SCAN+rVV10 near 300 K on 14 crystals of layers or chains, and none of molecules, it was typically a factor of 1.4 from the measured value, and mostly too high. None of those was a metal or a magnet, or held hydrogen."}, "notes": ["Se and S are ordered here on sites with like surroundings, over which a real sample may mix them at random. The conductivity is the ordered model's. Scattering by disorder is left out, so the disordered alloy's may be several times lower, above all where it mixes unlike masses.", "The conductivity is a mean over directions, for the perfect lattice as it is at 0 K, whether or not that survives to this temperature.", "The force constants were fitted to the forces in 32 randomly displaced supercells, with Born charges found by perturbation theory with PBEsol+U, on the crystal as relaxed in that, with a U of 2.8 eV on Cr.", "Across weak bonds the value is the least sure: in three layered crystals, other random supercells moved it by 11 to 24%, and the ratio of the best direction to the worst by up to 37%.", "The strongest bonds set the cubic forces' share, which says little of a loosely held atom.", "The carriers' medians are weighted by the heat that each mode carries, and that of the free path needn't be the product of the other two. These medians follow whichever modes still carry the heat, so more scattering can raise them.", "The carriers' speed along a direction is only its part that way, and the figures that name no direction are of the mean.", "Branches are counted from the lowest at each wavevector.", "The phonons' mesh has 2,205 wavevectors, and a listed mode's share of the heat is that of all its equivalent wavevectors together. The modes nearest Γ also stand for the longer waves that the mesh misses, so their shares, and those of the lowest frequencies, depend on the mesh.", "The grains' walls are taken to scatter every phonon. The values by axis within one grain include tunnelling.", "The heat capacity and the diffusivity too are the vibrations' alone.", "Wavevectors q are in the reciprocal axes of the conventional cell.", "The remaining notes are on the crystal's structure and ground state.", "Without a U, the gap in r²SCAN+rVV10 of a compound with moments on an open d shell can be several times too narrow.", "r²SCAN+rVV10 can choose the wrong magnetic order, or give one to a crystal that really has none."], "caution": "Some of these results are doubtful; see the notes after them.", "structure": {"cell": {"a": 3.214, "c": 12.488}, "sites": [["Cr", "2a", 0, 0, 0], ["Se", "2b", "1/3", "2/3", 0.1298], ["S", "2b", "1/3", "2/3", 0.8878]], "relaxed_in": "r²SCAN+rVV10", "starting_structure": "a calculated one from the Open Quantum Materials Database"}, "values": {"conductivity_W_per_m_K": 14, "conductivity_by_axis_W_per_m_K": {"a": 21, "b": 21, "c": 1.1}, "isotopically_pure_conductivity_W_per_m_K": 15, "conductivity_in_100_nm_grains_W_per_m_K": 9.0, "conductivity_by_axis_within_one_100_nm_grain_W_per_m_K": {"a": 13, "b": 13, "c": 0.65}, "frequency_below_which_heat_is_carried_in_100_nm_grains_cm-1": {"50%": 82, "90%": 138}, "percent_of_heat_by_the_lowest_three_branches_in_100_nm_grains": 52, "lattice_thermal_diffusivity_mm2_per_s": 6.6, "isochoric_heat_capacity_MJ_per_m3_K": 2.16, "heat_carriers": {"median_free_path_nm": 50, "median_speed_km_per_s": 2.9, "median_lifetime_ps": 12, "percent_of_heat_capacity_that_carries_half_the_heat": 3.4}, "heat_carriers_along_the_best_direction": {"median_speed_km_per_s": 2.5, "median_lifetime_ps": 12, "percent_of_heat_capacity_that_carries_half_the_heat": 2.2}, "heat_carriers_along_the_worst_direction": {"median_speed_km_per_s": 1.2, "median_lifetime_ps": 29, "percent_of_heat_capacity_that_carries_half_the_heat": 0.15}, "frequency_below_which_heat_is_carried_cm-1": {"50%": 73, "90%": 129}, "percent_of_heat_by_frequency_cm-1": {"0 to 20": 4, "20 to 40": 19, "40 to 60": 15, "60 to 80": 20, "80 to 100": 15, "100 to 120": 14, "120 to 140": 6, "140 to 160": 3, "over 160": 4}, "percent_of_heat_by_branch": {"1": 19, "2": 18, "3": 13, "4": 18, "5": 17, "6": 12, "7 to 18": 3}, "modes_that_carry_the_most_heat": [{"branch": 4, "at": "q = (1/21, 0, 1/5)", "equivalent_wavevectors": 12, "frequency_cm-1": 32, "speed_km_per_s": 5.2, "lifetime_ps": 54, "percent_of_heat": 3.3}, {"branch": 4, "at": "q = (1/21, 0, 0)", "equivalent_wavevectors": 6, "frequency_cm-1": 31, "speed_km_per_s": 5.4, "lifetime_ps": 74, "percent_of_heat": 2.8}, {"branch": 2, "at": "q = (1/21, 0, 0)", "equivalent_wavevectors": 6, "frequency_cm-1": 19, "speed_km_per_s": 3.3, "lifetime_ps": 130, "percent_of_heat": 1.8}, {"branch": 2, "at": "q = (1/21, 0, 1/5)", "equivalent_wavevectors": 12, "frequency_cm-1": 20, "speed_km_per_s": 3.2, "lifetime_ps": 71, "percent_of_heat": 1.8}, {"branch": 5, "at": "q = (1/21, 0, 2/5)", "equivalent_wavevectors": 12, "frequency_cm-1": 35, "speed_km_per_s": 4.1, "lifetime_ps": 32, "percent_of_heat": 1.2}, {"branch": 5, "at": "q = (1/21, 1/21, 1/5)", "equivalent_wavevectors": 12, "frequency_cm-1": 54, "speed_km_per_s": 5.1, "lifetime_ps": 24, "percent_of_heat": 1.2}, {"branch": 5, "at": "q = (2/21, 1/21, 1/5)", "equivalent_wavevectors": 24, "frequency_cm-1": 80, "speed_km_per_s": 4.7, "lifetime_ps": 12, "percent_of_heat": 1.0}, {"branch": 5, "at": "q = (2/21, 0, 1/5)", "equivalent_wavevectors": 12, "frequency_cm-1": 62, "speed_km_per_s": 5.0, "lifetime_ps": 20, "percent_of_heat": 0.9}], "heat_capacity_weighted_anharmonic_linewidth_percent_of_frequency": 1.1, "cubic_forces_at_classical_thermal_displacements_percent_of_harmonic": 22, "four_phonon_percent_of_heat_carrying_phonons_scattering": 8, "tunnelling_percent_of_conductivity": 0}, "ground_state": {"method": "r²SCAN+rVV10", "program": "dft", "energy_above_hull_meV_per_atom": 202, "magnetic_order": "antiferromagnetic", "kind_of_order_is_decided_in_this_method": false}, "notes_on_the_results": {"notes": ["The forces are those of the antiferromagnetic state that was calculated, at 0 K. Its spins then have less symmetry than the crystal, so the fit averages the force constants over their domains, and misses the harmonic forces by 6.5%. Heat that the spins carry is left out, and so is their scattering of phonons. That scattering would lower the lattice's part, above all where the spins are disordered. In our test at 300 K, MnF₂, MnO and MnTe, and NiO and Fe₂O₃ with a U, came out at 0.7 to 1.4 times their measured conductivities, but Cr₂O₃ at 3.4 times.", "The conductivity would be 11% higher without four-phonon scattering, and 16% lower in the relaxation-time approximation.", "Our own correction for the longest sound waves, which phono3py's mesh samples poorly, gives 5% of the conductivity.", "By the fitted force constants, the lowest optical mode at Γ is 24 cm⁻¹, moving the atoms mostly perpendicular to c, with 49% of its kinetic energy on Se, 32% on Cr and 19% on S; and the lowest mode of the waves that double the cell, at A, is 16 cm⁻¹, moving the atoms mostly perpendicular to c, with 49% of its kinetic energy on Se, 32% on Cr and 19% on S. Under 40 cm⁻¹ the fit can be off by tens of cm⁻¹, and can hide a weak instability. A mode can be low because its atoms are heavy, so these shares needn't show which atom is held most loosely.", "A separate calculation of its harmonic spectrum, by frozen waves, found no imaginary mode at its own wavevectors.", "The remaining notes are on the crystal's structure and ground state.", "The magnetic order is undecided, since the states that were compared may fill their orbitals differently.", "In its magnetic order, a distortion strains the crystal by up to 0.6%, which is averaged out in the structure that is given."]}, "run_times": {"this_property": ["Drawing of randomly displaced supercells: 2 s on 4 vCPUs (AMD EPYC).", "r²SCAN+rVV10 single point, 36 runs (spin-polarised): from 67 s (72 atoms, 12 k-points) to 7.2 min (120 atoms, 36 k-points) on 16 vCPUs, summing to 1.7 h.", "PBEsol+U single point, 10 runs (24 atoms, spin-polarised): from 13 s (12 k-points, light settings) to 36 s (24 k-points) on 4 vCPUs (AMD EPYC), summing to 3.8 min.", "PBEsol+U single point (24 atoms, 96 k-points, spin-polarised): 23 s on 16 vCPUs (AMD EPYC).", "PBEsol+U search for the lowest filling of the orbitals, 2 runs (24 atoms, 8 k-points, spin-polarised, light settings): 22 to 24 s each on 4 vCPUs (AMD EPYC).", "PBEsol+U relaxation, 2 runs (24 atoms, spin-polarised): 34 s (80 k-points, 4 steps) and 41 s (48 k-points, 8 steps) on 16 vCPUs (AMD EPYC).", "PBEsol+U single point with band energies, 2 runs (24 atoms, 80 k-points, spin-polarised): 37 s (bands at 28 k-points) and 81 s (bands at 88 k-points) on 16 vCPUs (AMD EPYC).", "PBEsol+U DFPT permittivity and Born charges with their ground state (24 atoms, 80 k-points, 320-point k-mesh for the density and further k-points of its own for the field's response, spin-polarised): 17 min on 32 vCPUs (Intel Xeon).", "phono3py and FourPhonon, phonon Boltzmann transport with three-phonon scattering and randomly sampled four-phonon processes, after a fit of force constants to given forces (6 atoms, 2,205 three-phonon q-points): 11 min on 16 vCPUs (AMD EPYC).", "Together these used 40 vCPU-hours."]}}